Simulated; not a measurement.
{"formula": "La2Rh3PdGe4", "space_group": "P-4m2", "property": "plasma frequency and Fermi velocity", "method": {"name": "r²SCAN", "program": "The DFT code and BoltzTraP2 26.3.1", "known_error": "In our tests on 28 metals, its plasma frequencies missed the measured ones by 13% in the median and were mostly too high, most of all in the magnets Fe and FeSn, at 1.7 and 2.6 times the measured."}, "notes": ["BoltzTraP2 interpolated the bands from 276 irreducible k-points. The sums over the Fermi surface are at 300 K, without spin–orbit coupling. The plasma frequency is Drude's, unscreened. All electrons are taken to have one mean free path λ, which isn't calculated. Correlations that make electrons heavier are left out."], "structure": {"cell": {"a": 4.337, "c": 10.018}, "sites": [["La", "2g", 0, 0.5, 0.2573], ["Rh", "1a", 0, 0, 0], ["Rh", "2g", 0, 0.5, 0.6241], ["Pd", "1b", 0.5, 0.5, 0], ["Ge", "1c", 0.5, 0.5, 0.5], ["Ge", "1d", 0, 0, 0.5], ["Ge", "2g", 0, 0.5, 0.8697]], "relaxed_in": "r²SCAN", "starting_structure": "a calculated one from the Alexandria database"}, "values": {"plasma_frequency_eV": 3.84, "rms_fermi_velocity_1e5_m_per_s": 4.0, "resistivity_times_mean_free_path_1e-16_ohm_m2": 14.1, "lowest_plasma_frequency_eV": 2.39, "highest_plasma_frequency_eV": 4.39, "resistivity_times_mean_free_path_along_best_axis_1e-16_ohm_m2": 10.8, "resistivity_times_mean_free_path_along_worst_axis_1e-16_ohm_m2": 36.5}, "ground_state": {"method": "r²SCAN", "program": "dft", "energy_above_hull_meV_per_atom": 35, "magnetic_order": "none"}, "notes_on_the_results": {"notes": ["The plasma frequency is 4.39 eV in the ab plane and 2.39 along c, with a root mean square of 3.84. On their own k-mesh, these sums have 0.67 states per eV and atom at the Fermi level.", "The resistivity times λ is 10.8 × 10⁻¹⁶ Ω m² in the ab plane and 36.5 along c, with a harmonic mean of 14.1."]}, "run_times": {"this_property": ["r²SCAN single point with band energies (10 atoms, 256 k-points, bands at 50 k-points): 29 s on 4 vCPUs (AMD EPYC).", "r²SCAN single point with band energies, 4 runs (10 atoms, 256 k-points): from 18 s (bands at 126 k-points) to 36 s (bands at 320 k-points) on 16 vCPUs (AMD EPYC), summing to 1.8 min.", "BoltzTraP2, band interpolation and Boltzmann transport, 3 runs (10 atoms): from 5 s (9 bands, 126 irreducible k-points) to 6 s (9 bands, 276 irreducible k-points) on 4 vCPUs (Intel Xeon), summing to 17 s.", "Together these used 32 vCPU-minutes."]}}